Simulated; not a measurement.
{"step": "NH* → H* + N*", "face": "δ-Ni₂Si(100)", "about": "Part of a network of reactions for the thermal atomic layer deposition of Ni2Si on itself. The slab was cut from the crystal at rev-vdW-DF2's lattice (a = 5.016, b = 3.715, c = 7.040 Å), and is 6.9 Å thick, with its lowest 44% of atoms held and Ni outermost. In rev-vdW-DF2 it had the lowest surface energy, by only 1 to 3%, of 57 endings of 9 low-index faces that aren't polar, each in its smallest cell, at chemical potentials midway between those of the film's equilibria with its two neighbouring solids. In rev-vdW-DF2's tests of this slab with Cl, CO and an adatom, a finer k-mesh than the energies' moved an energy of adsorption by up to 0.007 eV (0.5%), a wider cell (where the site was the same) by 0.009 eV (0.7%), and more held layers by 0.07 eV (5.0%), where the percentages are of those energies' mean size. The film is taken to be this form of the crystal, though it may grow in another, or be amorphous.", "method": "Plane-wave PAW DFT in our DFT code. rev-vdW-DF2 made the structures and vibrations, from starts that learned potentials proposed, and r²SCAN+rVV10, optB88-vdW and RPBE are single points on those structures. optB88-vdW is close kin to rev-vdW-DF2, so their agreement shows little, and RPBE has no dispersion, so it binds large fragments too weakly. A star marks what is adsorbed. Each fragment is alone in its cell on a clean face, where a film that grows is crowded and rough. Energies are electronic, with no zero-point energy unless they say so. The slab is Ni48Si24, with its lowest 32 atoms held, in a cell of 1.05 nm² by 22.5 Å, with a dipole correction. Its k-mesh is 2×2 shifted for structures and 3×3 for energies, which are extrapolated from a Gaussian smearing of 0.2 eV. Each energy had a search for lower electronic states. rev-vdW-DF2's also tested for a magnet, and the other methods have spin only where it found one. Wavenumbers are with the slab held still, so by the reduced mass the stretch of a bond to one of its atoms is too low, by up to about half where that atom is much the lighter. Reactants and products are each at their lowest found, and apart, from runs that aren't among those timed here. Atoms count as bonded within 1.22 times the sum of their covalent radii plus 0.1 Å, and hollows of different stacking aren't told apart.", "search": "The learned potential PET-MAD began 18 scans and 40 guesses with the bonds half made, and refined the lowest, which it also tried at 24 other places. Another learned potential climbed from 32 copies of the lowest tops. DFT tried 4 of the lowest paths, and a lower one may exist. Moves between sites and conformers are taken to be faster than the step. One calculator jumped between all these structures, which is the likely cause of any warning on its trajectory's energy.", "known_errors": ["Against 15 barriers of small molecules on Ru, Rh, Ir and NiAl, derived from measurements (three are those of functionals that match molecular beams, one of them RPBE), the mean absolute error was 0.41 eV (46% of the mean size) in rev-vdW-DF2, 0.50 (55%) in r²SCAN+rVV10, 0.35 (39%) in optB88-vdW and 0.16 (18%) in RPBE. On average rev-vdW-DF2 put the 7 from the gas 0.56 eV (77%) too low, the 5 splittings on the surface 0.29 eV (31%) too low and the 3 recombinations 0.28 eV (22%) too high. In rev-vdW-DF2, 29 differences between them of over 0.2 eV (0.87 on average) were 58% off, and 86% had the right sign. So rev-vdW-DF2 missed our pass mark (0.2 eV and 25%, with differences under 50% off and 85% right in sign). RPBE met it. Trends between faces are barely tested. No measured case had a halogen, a precursor or a large ligand, or was on Mo or a silicide.", "A random 162 steps were searched again on PET-MAD alone, about three times as hard and from another seed. In rev-vdW-DF2 its top was over 0.1 eV lower (about 14% of a typical barrier) in 24, and that much higher in 11. Only 10 of the lower ones were converged saddles that lead to the products, and those were at most 0.5 eV lower.", "As a test of the program alone, VASP made r²SCAN+rVV10 single points on the same structures for 1099 steps of smaller fragments without spin. Its barriers differed from our DFT code's by a mean 0.004 eV (0.6% of their mean size), and by at most 0.03."], "outcome": "The top is a saddle that was converged on DFT's forces, with a negative curvature along its mode. DFT relaxations from its two sides gave the structures before and after it. Those could stop at 0.05 eV/Å, so either may be a shelf and no true minimum.", "top_above_the_reactants_eV": {"rev-vdW-DF2": 1.45, "r²SCAN+rVV10": 1.49, "optB88-vdW": 1.53, "RPBE": 1.63, "range": "0.18 eV, 12% of their mean size (0.08 eV without RPBE)"}, "reaction_energy_eV": {"rev-vdW-DF2": 0.55, "r²SCAN+rVV10": 0.51, "optB88-vdW": 0.64, "RPBE": 0.67, "range": "0.16 eV, 27% of their mean size (0.13 eV without RPBE)", "signs": "agree"}, "rates": {"about": "By transition-state theory, at kT/h over the highest in free energy of the top and the two sides, with no tunnelling, diffusion or count of equivalent paths. Where two fragments meet, a constant is per site, and is to be multiplied by both coverages. The adsorbate's atoms vibrate harmonically on a rigid slab, with imaginary modes and those under 50 cm⁻¹ raised to that, which understates the entropy of what is loosely bound.", "°C": [200, 300, 400], "forward": {"rev-vdW-DF2_zero_point_change_to_the_top_eV": -0.17, "rev-vdW-DF2_prefactor_over_the_top_at_300_°C_per_s": "1.8e+13", "log10_rate_constant_per_s": {"rev-vdW-DF2": [-0.4, 2.0, 3.8], "r²SCAN+rVV10": [-0.8, 1.7, 3.5], "optB88-vdW": [-1.2, 1.4, 3.2], "RPBE": [-2.3, 0.5, 2.4], "range": [1.9, 1.5, 1.4], "range_without_RPBE": [0.8, 0.6, 0.6]}}, "backward": {"rev-vdW-DF2_zero_point_change_to_the_top_eV": -0.04, "rev-vdW-DF2_prefactor_over_the_top_at_300_°C_per_s": "1.2e+13", "log10_rate_constant_per_s": {"rev-vdW-DF2": [3.9, 5.5, 6.7], "r²SCAN+rVV10": [3.0, 4.8, 6.1], "optB88-vdW": [3.9, 5.6, 6.8], "RPBE": [3.2, 5.0, 6.2], "range": [0.9, 0.8, 0.7], "range_without_RPBE": [0.9, 0.8, 0.7]}}}, "in_rev-vdW-DF2": {"apart": {"NH*": "N to 2 Ni and 1 Si", "H*": "H to 2 Ni", "N*": "N to 3 Ni and 1 Si"}, "along_the_path": {"before": {"eV_against_the_top_on_the_structures_mesh": -1.28, "parting_N1–H2_Å": 1.03, "bonded": "N to 2 Ni and 1 Si"}, "top": {"eV_against_the_top_on_the_structures_mesh": 0.0, "parting_N1–H2_Å": 1.64, "bonded": "N to 3 Ni and 1 Si; H to 1 Ni"}, "after": {"eV_against_the_top_on_the_structures_mesh": -0.68, "parting_N1–H2_Å": 2.74, "bonded": "N to 3 Ni and 1 Si; H to 1 Ni and 1 Si"}}, "at_the_top": {"bonds_to_the_slab_Å": {"N1–Si(s)": [1.78], "N1–Ni(s)": [1.87, 1.91, 2.1], "H2–Ni(s)": [1.51]}, "bader_charge_e": -1.3, "bader_charges_e": {"N1": -1.34, "H2": 0.04}, "work_function_eV": {"clean": 4.95, "with_it": 5.05}, "d_band_centre_of_the_bonded_atoms_when_clean_eV": -1.52, "largest_move_of_a_slab_atom_Å": 0.37, "wavenumbers_cm-1": "942i 265 291 512 572 1775", "structure_Å": "N1 0.00 0.00 0.38; H2 0.59 -1.12 1.42; Ni(s) -0.84 -0.92 -1.31; Si(s) 0.86 0.82 -0.94; Ni(s) 1.14 -1.50 0.07; Ni(s) -1.54 1.01 0.07"}}, "run_times": ["a search for a fragment's poses with the learned potential PET-MAD (74 atoms): 130 s on 16 vCPUs (AMD EPYC).", "a search for a step's saddles with the learned potential PET-MAD (74 atoms): 341 s on 16 vCPUs (Intel Xeon).", "rev-vdW-DF2 search for a saddle and its ends in our DFT code, with the learned potential PET-MAD choosing the steps, 2 runs (74 atoms): 302 to 598 s each on 16 vCPUs (AMD EPYC).", "rev-vdW-DF2 relaxation of a slab in our DFT code (72 atoms): 23 s on 16 vCPUs (AMD EPYC).", "rev-vdW-DF2 single point on a slab in our DFT code, with a search for lower electronic states, 3 runs (72 to 74 atoms): 21 to 311 s each on 16 vCPUs (AMD EPYC).", "r²SCAN+rVV10 single point on a slab in our DFT code, with a search for lower electronic states, 2 runs (72 to 74 atoms): 89 to 178 s each on 16 vCPUs (AMD EPYC).", "optB88-vdW single point on a slab in our DFT code, with a search for lower electronic states, 2 runs (72 to 74 atoms): 32 to 70 s each on 16 vCPUs (AMD EPYC).", "RPBE single point on a slab in our DFT code, with a search for lower electronic states, 2 runs (72 to 74 atoms): 26 to 35 s each on 16 vCPUs (AMD EPYC).", "searches for saddles and their ends with a learned potential, and not DFT (74 atoms): 19 s on one shared H100.", "rev-vdW-DF2 force constants of an adsorbate by finite differences in our DFT code (74 atoms): 173 s on 16 vCPUs (AMD EPYC)."]}